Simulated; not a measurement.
{"formula": "Ag3Bi3InSe8", "space_group": "R-3m", "property": "plasma frequency and Fermi velocity", "method": {"name": "r²SCAN+rVV10", "program": "The DFT code and BoltzTraP2 26.3.1", "known_error": "In our tests on 28 metals, its plasma frequencies missed the measured ones by 13% in the median and were mostly too high, most of all in the magnets Fe and FeSn, at 1.7 and 2.6 times the measured."}, "notes": ["BoltzTraP2 interpolated the bands from 417 irreducible k-points. The sums over the Fermi surface are at 300 K, without spin–orbit coupling. The plasma frequency is Drude's, unscreened. All electrons are taken to have one mean free path λ, which isn't calculated. Correlations that make electrons heavier are left out."], "values": {"plasma_frequency_eV": 2.81, "rms_fermi_velocity_1e5_m_per_s": 5.31, "resistivity_times_mean_free_path_1e-16_ohm_m2": 34.6, "lowest_plasma_frequency_eV": 2.6, "highest_plasma_frequency_eV": 2.91, "resistivity_times_mean_free_path_along_best_axis_1e-16_ohm_m2": 32.8, "resistivity_times_mean_free_path_along_worst_axis_1e-16_ohm_m2": 38.7}, "structure": {"cell": {"a": 8.155, "c": 19.517}, "sites": [["Ag", "9d", 0.5, 0, 0.5], ["Bi", "9e", 0.5, 0, 0], ["In", "3a", 0, 0, 0], ["Se", "6c", 0, 0, 0.245], ["Se", "18h", 0.1586, 0.8414, 0.0848]], "relaxed_in": "r²SCAN+rVV10", "starting_structure": "a calculated one from the Alexandria database"}, "ground_state": {"method": "r²SCAN+rVV10", "program": "dft", "energy_above_hull_meV_per_atom": 15, "magnetic_order": "none"}, "notes_on_the_results": {"notes": ["The plasma frequency is 2.91 eV in the ab plane and 2.60 along c, with a root mean square of 2.81. On their own k-mesh, these sums have 0.27 states per eV and atom at the Fermi level.", "The resistivity times λ is 32.8 × 10⁻¹⁶ Ω m² in the ab plane and 38.7 along c, with a harmonic mean of 34.6.", "The remaining notes are on the crystal's structure and ground state.", "The ground state's Fermi level lies about 0.4 eV below a gap of about 0.5 eV, with 1 hole between them for every 15 atoms."]}, "run_times": {"this_property": ["r²SCAN+rVV10 single point with band energies, 7 runs (15 atoms, 5×5×5 k-mesh): from 16 s (bands at 189 k-points) to 90 s (bands at 320 k-points) on 16 vCPUs, summing to 5.5 min.", "BoltzTraP2, band interpolation and Boltzmann transport, 4 runs (15 atoms, 6 bands): from 4 s (32 irreducible k-points) to 6 s (417 irreducible k-points) on 4 vCPUs (Intel Xeon), summing to 20 s.", "Together these used 90 vCPU-minutes."]}}